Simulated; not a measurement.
{"formula": "Mg6Ag10In", "space_group": "P-31m", "property": "orbital make-up of the electronic states", "method": {"name": "r²SCAN, with Löwdin's projections of the states", "program": "our DFT code", "known_error": "In our tests on 61 crystals, our DFT code and VASP agreed within 0.05 eV on a centre and 1 point on a share nine times in ten, but another choice of orbitals often changes a share by 10 to 60% of itself, and typically moves a centre by 0.1 eV, or by 0.3 for an early metal's d and 0.7 for a metal's p."}, "notes": ["Our DFT code projects the states on free atoms' orbitals, made orthogonal by Löwdin's method, and our own script averages over energy, so counts and shares are approximate.", "A shell's centre is the mean energy of the middle 80% of its filled states, over all its element's atoms, and its marks are the means around their 10% and 90% points. Its count includes its share of the bonds, so a formally empty shell has one too.", "Energies are from the Fermi level, and states are counted down to −12 eV, or −17 for In 5s and In 5p. A shell may have gaps between its marks, so its centre is a mean and needn't be a level. Weight in a distant band can pull a mark far out, and the centre too.", "Densities of states are of both spins, and are converged to about 5%, except beside narrow peaks and in dips. Those at the Fermi level are averaged over about 0.1 eV, so beside a steep edge they take in its tail.", "These states are calculated without spin–orbit coupling, which would split In 5p."], "caution": "Some of these results are doubtful; see the notes after them.", "values": {"filled_shells": {"Ag 4d": {"electrons_per_atom": 9.9, "centre_eV": -5.12, "lower_mark_eV": -6.0, "upper_mark_eV": -4.1}, "In 5s": {"electrons_per_atom": 1.6, "centre_eV": -5.54, "lower_mark_eV": -7.8, "upper_mark_eV": -1.6}, "In 5p": {"electrons_per_atom": 3.2, "centre_eV": -2.46, "lower_mark_eV": -5.9, "upper_mark_eV": -0.3}}, "states_at_the_fermi_level_per_eV_per_atom": 0.31, "mean_states_per_eV_per_atom_in_ranges_from_the_fermi_level": {"−1.5 to 0 eV": 0.31, "−0.3 to 0 eV": 0.33, "0 to 0.3 eV": 0.27, "0 to 1.5 eV": 0.23}, "shares_at_the_fermi_level_percent": {"In 5p": 15, "Ag 4d": 7, "In 5s": 1, "the rest": 77}, "states_at_the_fermi_level_per_eV_per_atom_of_its_element": {"Ag 4d": 0.035, "In 5s": 0.071, "In 5p": 0.8}}, "structure": {"cell": {"a": 8.012, "c": 5.643}, "sites": [["Mg", "6k", 0.3613, 0, 0.191], ["Ag", "2c", "1/3", "2/3", 0], ["Ag", "2d", "1/3", "2/3", 0.5], ["Ag", "6k", 0.2963, 0, 0.6718], ["In", "1a", 0, 0, 0]], "relaxed_in": "r²SCAN", "starting_structure": "a calculated one from the Alexandria database"}, "ground_state": {"method": "r²SCAN", "program": "our DFT code", "energy_above_hull_meV_per_atom": 66, "magnetic_order": "none"}, "notes_on_the_results": {"notes": ["Within 1.5 eV of the Fermi level the density of states, per eV and atom and averaged over about 0.1 eV, is highest (0.36) at −0.60 eV. Within 1.5 eV of the Fermi level it is lowest (0.16) at +1.15 eV.", "The rest of the states lies in shells that aren't named, such as most elements' outer s, or in no orbital, as between the atoms. At the Fermi level it is so large that the named shells are a poor description. Most metals' empty p shells aren't projected on, so their neighbours' counts and shares take in part of that weight."]}, "run_times": {"this_property": ["Our DFT code, r²SCAN single point with density of states (17 atoms, 175 k-points, 1,200-point k-mesh for the density of states): 29 s on 16 vCPUs (AMD EPYC)."]}}